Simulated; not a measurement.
{"formula": "BiMn2Cl8", "space_group": "P-1", "property": "electric field gradients and quadrupole couplings", "method": {"name": "r²SCAN+U+rVV10 (U = 1.7 eV on Mn)", "program": "dft", "known_error": "In our tests on 74 crystals, none a known magnet or with a U, 83 quadrupole couplings lay typically 10% from the measured ones, but small ones can be far off, and in four salts with nearly degenerate d orbitals Fe's Mössbauer splittings were mostly 1.6 to 3 times too large."}, "notes": ["The gradients are for atoms at rest. Vzz is the tensor's principal value of largest size. A coupling is the size of eQVzz/h, for the isotope's tabulated quadrupole moment Q (Stone, IAEA, INDC(NDS)-0833, 2021, and for Bi arXiv:2503.19488). A site's number counts its element's sites in the structure's order. The gradients are calculated with harder PAW data than usual, which can change the gradients at elements other than Bi by about a tenth.", "Spin–orbit coupling is left out, which can move the gradients at and beside Bi. In our tests it moved some heavy elements' by next to nothing, and Bi's in Bi₂Se₃ by over half.", "The gradients are those of the magnetic state, whose order, uneven filling of the orbitals or slight distortion can give a site a gradient or an asymmetry that the structure's symmetry forbids. Where it makes a site's atoms differ, the largest is given. An NQR line leaves out the hyperfine field of that order, which would split it.", "The remaining notes are on the crystal's structure and ground state.", "In our tests on five chlorides and bromides, the gap in r²SCAN with a U was up to 1.5 eV too narrow.", "r²SCAN+U+rVV10 can choose the wrong magnetic order, or give one to a crystal that really has none."], "caution": "Some of these results are doubtful; see the notes after them.", "values": {"sites": {"Bi": {"Vzz_1e21_V_per_m2": 8.12, "asymmetry": 0.92, "Vzz_axis": "towards a neighbouring Cl", "isotope": "209Bi", "quadrupole_coupling_size_MHz": 82.9, "highest_NQR_line_MHz": 12.8}, "Mn": {"Vzz_1e21_V_per_m2": 1.36, "asymmetry": 0.38, "isotope": "55Mn", "quadrupole_coupling_size_MHz": 10.8, "highest_NQR_line_MHz": 3.16}, "Cl1": {"Vzz_1e21_V_per_m2": 13.6, "asymmetry": 0.65, "isotope": "35Cl", "quadrupole_coupling_size_MHz": 26.9, "highest_NQR_line_MHz": 14.3}, "Cl2": {"Vzz_1e21_V_per_m2": 11.1, "asymmetry": 0.96, "isotope": "35Cl", "quadrupole_coupling_size_MHz": 22.0, "highest_NQR_line_MHz": 12.6}, "Cl3": {"Vzz_1e21_V_per_m2": 11.5, "asymmetry": 0.34, "isotope": "35Cl", "quadrupole_coupling_size_MHz": 22.8, "highest_NQR_line_MHz": 11.6}, "Cl4": {"Vzz_1e21_V_per_m2": -10.8, "asymmetry": 0.14, "isotope": "35Cl", "quadrupole_coupling_size_MHz": 21.4, "highest_NQR_line_MHz": 10.7}}}, "structure": {"cell": {"a": 3.784, "b": 8.884, "c": 8.976, "alpha": 91.03, "beta": 99.43, "gamma": 94}, "sites": [["Bi", "1a", 0, 0, 0], ["Mn", "2i", 0.2368, 0.3333, 0.4028], ["Cl", "2i", 0.102, 0.2803, 0.1379], ["Cl", "2i", 0.2318, 0.8232, 0.5295], ["Cl", "2i", 0.3327, 0.4639, 0.6508], ["Cl", "2i", 0.446, 0.1081, 0.8143]], "relaxed_in": "r²SCAN+U+rVV10 (U = 1.7 eV on Mn)", "starting_structure": "a calculated one from the Alexandria database"}, "ground_state": {"method": "r²SCAN+U+rVV10", "program": "dft", "energy_above_hull_meV_per_atom": 58, "magnetic_order": "antiferromagnetic"}, "notes_on_the_results": {"notes": ["By Löwdin's projections, Bi's p orbital along the axis of Vzz holds 0.60 electrons, and the two across it 0.61 each on average. These counts move charge from anions to cations, so they compare only between sites with like neighbours, and to about 0.03 electron. In our tests an imbalance of under 0.2 electron followed the gradient poorly.", "Where the asymmetry is near 1, Vzz's sign and axis say little.", "The remaining notes are on the crystal's structure and ground state.", "The electrons with a U may settle in several states, and this is the lowest that a search found in this cell."]}, "run_times": {"this_property": ["r²SCAN+U+rVV10 single point with electric field gradients (22 atoms, 350 k-points, spin-polarised, 800 eV cutoff): 13 min on 32 vCPUs (Intel Xeon).", "r²SCAN+U+rVV10 single point with electric field gradients (22 atoms, 160 k-points, spin-polarised, 800 eV cutoff): 8.1 min on 16 vCPUs (Intel Xeon).", "r²SCAN+U+rVV10 single point (22 atoms, 168 k-points, spin-polarised): 2.4 min on 16 vCPUs (Intel Xeon).", "Together these used 9.9 vCPU-hours."]}}